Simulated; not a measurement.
{"formula": "As2Se3", "space_group": "Pnma", "property": "point defect", "of": {"defect": "Ge on As's site", "site": ["As", "4c", 0.0521, 0.25, 0.1738]}, "method": {"name": "DD-RSH-CAM supercell at one k-point, with the atoms held where r²SCAN+rVV10 left them after a search in PBEsol, and corrected for its size", "program": "VASP 6.6.1, with our DFT code for the band gap and the permittivities, and pydefect 0.10.1 for the correction", "known_error": "Seventeen donors' levels were 0.19 eV from measured ones on average, but the six deeper than 0.1 eV were 0.4 off and the worst 1.7."}, "notes": ["Those differ slightly, which adds to the error of any difference between the runs, and can by itself fail a check.", "Only the nearest neighbours are listed, so longer bonds may be left out."], "caution": "Some of these results are doubtful; see the notes after them.", "values": {"host_band_gap_eV": 1.21, "stable_charges": [1, -1], "transition_levels": [{"charges": "+1/-1", "above_valence_band_eV": 0.57, "below_conduction_band_eV": 0.63}]}, "structure": {"cell": {"a": 11.735, "b": 3.711, "c": 11.447}, "sites": [["As", "4c", 0.0521, 0.25, 0.1738], ["As", "4c", 0.3696, 0.25, 0.9599], ["Se", "4c", 0.0564, 0.25, 0.6239], ["Se", "4c", 0.2081, 0.25, 0.313], ["Se", "4c", 0.3675, 0.25, 0.5557]], "relaxed_in": "r²SCAN+rVV10", "starting_structure": "a calculated one from the Open Quantum Materials Database"}, "ground_state": {"method": "r²SCAN+rVV10", "program": "our DFT code", "energy_above_hull_meV_per_atom": 34, "magnetic_order": "none"}, "notes_on_the_results": {"notes": ["The perfect crystal gains by a distortion that a defect or a carrier set off in another calculation, so it is probably unstable at 0 K, and these numbers are for the undistorted form.", "Charges from +1 to −1 were calculated, in a supercell of 60 atoms whose images lie 11.1 Å apart. There, at one mean-value k-point, away from Γ, VASP relaxed eight defect structures with PBEsol, and then, with r²SCAN+rVV10, the best at each charge that the defect held. A relaxation stops, often at its first step in the second functional, once it is predicted to gain under 4 meV more in the first or 8 meV in the second, and that gain is counted. One that runs out of steps may have up to 50 meV left. The size correction (after Kumagai and Oba) uses a static permittivity of 10 to over 200 by axis. Of two sites it is on the one that is lowest at a charge of −1, by 0.13 eV in PBEsol. Its other charges were started only there, and on another site its levels may differ.", "VASP then ran DD-RSH-CAM on three of the defect's structures and on the perfect cell, with the atoms held. Those are the states that were stable in r²SCAN or might become so, and the hybrid hasn't tested any other charge. The valence-band top is the perfect cell's highest level, moved by r²SCAN's step from its k-point to the true top, and the gap of 1.2 eV is DD-RSH-CAM's by our DFT code. DD-RSH-CAM's share of exact exchange falls from 100% at short range to 7% at long range, which is the inverse of the crystal's electronic permittivity, and is half way between at 0.4 Å.", "As the Fermi level rises through the gap, the defect's charge goes from +1 to −1. (+1/−1) lies 0.57 eV above the valence-band top and 0.63 eV below the conduction-band bottom. It takes more than one electron at once (negative U), and there the charge 0 lies 0.36 eV higher.", "Counting from the valence-band top, the study from r²SCAN+rVV10's energies, in HSE06's gap of 1.3 eV, has (+1/−1) at 0.43 eV. That puts (+1/−1) 0.85 eV below HSE06's conduction-band bottom.", "At a charge of −1, it has 3 Se at 2.60 Å, where As had 3 Se at 2.43 to 2.48 Å. At a charge of +1, it has 4 Se at 2.34 to 2.46 Å, where As had 3 Se at 2.43 to 2.48 Å, and lies 0.7 Å off the site, and one Se atom has moved 0.8 Å towards the defect's site.", "The remaining notes are on the crystal's structure and ground state.", "The crystal lies 34 meV per atom above another structure of this formula, a measured one (COD 9011471) in space group P2_1/c, whose strongest bonds, judged by their lengths, form layers.", "At its size, the gap in r²SCAN+rVV10 is typically 20 to 40% too narrow, by our tests, and can be under half the real one."]}, "run_times": {"this_property": ["Our DFT code, r²SCAN DFPT permittivity and Born charges with their ground state (20 atoms, 48 k-points, 400-point k-mesh for the field's response in a reduced basis): 22 min on 16 vCPUs (AMD EPYC).", "Our DFT code, RPA@r²SCAN dielectric matrix at one q-point with its ground state (20 atoms, 3 k-points, 2,080 empty bands, 150 eV screening cutoff): 2.2 min on 16 vCPUs (AMD EPYC).", "Our DFT code, DD-RSH-CAM single point (20 atoms, 32 k-points): 2.8 min on 32 vCPUs (AMD EPYC).", "Our DFT code, DD-RSH-CAM's screened stand-in single point with band energies (20 atoms, 32 k-points, bands at 4 k-points): 4.2 min on 32 vCPUs (AMD EPYC).", "Our DFT code, r²SCAN single point, 2 runs (20 atoms): 15 s (16 k-points) and 38 s (90 k-points) on 4 vCPUs (AMD EPYC).", "Our DFT code, r²SCAN single point with band energies, 3 runs (20 atoms, 48 k-points): from 15 s (bands at 15 k-points) to 61 s (bands at 89 k-points) on 16 vCPUs, summing to 93 s.", "Our DFT code, r²SCAN single point with band energies (20 atoms, 48 k-points, bands at 4 k-points): 29 s on 4 vCPUs (AMD EPYC).", "Our DFT code, HSE06 single point with band energies (20 atoms, 32 k-points, bands at 4 k-points): 4.0 min on 32 vCPUs (AMD EPYC).", "Our DFT code, r²SCAN DFPT Γ-point phonons, permittivity and Born charges with their ground state (20 atoms, 48 k-points, 400-point k-mesh for the field's response in a reduced basis): 48 min on 16 vCPUs (AMD EPYC).", "Our DFT code, r²SCAN DFPT permittivity and Born charges with their ground state (20 atoms, 180 k-points, further k-points of its own for the field's response): 6.8 min on 16 vCPUs (AMD EPYC).", "Our DFT code, r²SCAN DFPT Γ-point phonons with their ground state (20 atoms, 180 k-points): 4.2 min on 16 vCPUs (AMD EPYC).", "pydefect, finite-size charge corrections, 9 runs: 2 to 3 s each on 4 vCPUs (Intel Xeon), summing to 22 s.", "Its runs, timed or not, include those on the perfect crystal, and the semilocal search for the defect's structures."]}}